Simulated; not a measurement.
{"formula": "Ag2ZnGeS4", "space_group": "Pmn2_1", "property": "spontaneous polarisation and its reversal", "method": {"name": "r²SCAN, with a search for a non-polar structure from which the Berry phase could be followed, at 0 K", "program": "The DFT code, with our own scripts for that search", "known_error": "In our tests on eight crystals a second program repeated the reference's energy within about 4 meV per atom, but those references all had sound paths to their crystals, and lay less than 200 meV per atom above them."}, "notes": ["The reference was relaxed with its symmetry held, and is given with its own axes, origin and order of sites.", "The search went on to far references, which take a large shear, or a shift of over 1.2 Å for some atom or 0.56 Å as a root mean square.", "Of five far references that were found, DFT was given only the one that a learned potential, PET-OMat, chose after relaxing each itself. No value here is the potential's.", "References were sought only in the crystal's primitive cell. An antipolar order that needs a larger cell wasn't tried, and could lie far lower, even below the crystal.", "The remaining notes are on the crystal's structure and ground state.", "r²SCAN puts Cu's and Ag's filled d levels too high, so such a compound's gap is typically 0.6 to 1.1 eV too narrow, and can close."], "caution": "Some of these results are doubtful; see the notes after them.", "structure": {"cell": {"a": 7.454, "b": 7.086, "c": 6.503}, "sites": [["Ag", "4b", 0.242, 0.1668, 0], ["Zn", "2a", 0, 0.3572, 0.4791], ["Ge", "2a", 0, 0.6607, 0.9846], ["S", "2a", 0, 0.3774, 0.8408], ["S", "2a", 0, 0.6516, 0.3269], ["S", "4b", 0.2446, 0.823, 0.8866]], "relaxed_in": "r²SCAN", "starting_structure": "a calculated one from the Alexandria database"}, "values": {"spontaneous_polarisation_μC_per_cm2": null, "switching_barrier_upper_bound_meV_per_atom": null, "polar_well_depth_upper_bound_meV_per_atom": null, "ideal_switching_field_upper_bound_MV_per_cm": null, "reference_energy_above_the_crystal_meV_per_atom": 212, "reference_structure": {"space_group": "Pmmn", "origin_choice": 2, "cell": {"a": 5.485, "b": 7.597, "c": 7.909}, "sites": [["Ag", "4e", 0.25, 0.5199, 0.1444], ["Zn", "2a", 0.25, 0.25, 0.6303], ["Ge", "2b", 0.25, 0.75, 0.6691], ["S", "2a", 0.25, 0.25, 0.3447], ["S", "2b", 0.25, 0.75, 0.3938], ["S", "4e", 0.25, 0.0022, 0.8203]]}}, "ground_state": {"method": "r²SCAN", "program": "dft", "energy_above_hull_meV_per_atom": 13, "magnetic_order": "none"}, "notes_on_the_results": {"notes": ["No polarisation or barrier is given. The reference is a non-polar structure halfway to the reversed crystal, but it has no gap, or one under 0.15 eV, in r²SCAN (whose gaps are usually too narrow). Each atom is taken straight to a nearby place of its kind in the reversed copy, so routes on which a group turns far, and most on which layers slide, aren't tried.", "With no path to it, a reference this high says little of how firmly the crystal is polar, and no depth is given for the polar well.", "A far one, in space group Pmna, lies 244 meV per atom above the crystal. It gives no polarisation, since it has no gap, or one under 0.15 eV, in r²SCAN (whose gaps are usually too narrow).", "The remaining notes are on the crystal's structure and ground state.", "The crystal lies 13 meV per atom above another structure of this formula, one from the Materials Project in space group I-4."]}, "run_times": {"this_property": ["r²SCAN relaxation, 2 runs (16 atoms, 36 k-points, 12 steps): 65 to 79 s each on 4 vCPUs (Intel Xeon).", "r²SCAN relaxation, 2 runs (16 atoms): 10 s (128 k-points, 5 steps) and 15 s (120 k-points, 8 steps) on 16 vCPUs (AMD EPYC).", "r²SCAN single point (16 atoms, 120 k-points): 43 s on 4 vCPUs (Intel Xeon).", "r²SCAN single point (16 atoms, 300 k-points): 10 s on 16 vCPUs (AMD EPYC).", "r²SCAN single point with band energies, 6 runs (16 atoms): from 8 s (72 k-points, bands at 103 k-points) to 49 s (160 k-points, bands at 404 k-points) on 16 vCPUs, summing to 1.9 min.", "r²SCAN single point with band energies (16 atoms, 72 k-points, bands at 25 k-points): 35 s on 4 vCPUs (Intel Xeon).", "The learned potential PET-OMat, screening of polarisation-switching paths (16 atoms, 5 paths): 35 s on 4 vCPUs (AMD EPYC).", "Together these used 58 vCPU-minutes."]}}